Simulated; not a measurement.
{"formula": "SrPt3Ge2", "space_group": "P6/mmm", "property": "electric field gradients and quadrupole couplings", "method": {"name": "r²SCAN", "program": "dft", "known_error": "These runs use's own PAW data, which differ from the ground state's."}, "notes": ["The gradients are for atoms at rest. Vzz is the tensor's principal value of largest size. A coupling is the size of eQVzz/h, for the isotope's tabulated quadrupole moment Q (Stone, IAEA, INDC(NDS)-0833, 2021).", "Spin–orbit coupling is left out, which can move the gradients at and beside Pt. In our tests it moved some heavy elements' by next to nothing, and Bi's in Bi₂Se₃ by over half.", "We haven't compared a gradient at Pt with measurement, so the known error doesn't cover it."], "caution": "Some of these results are doubtful; see the notes after them.", "structure": {"cell": {"a": 5.772, "c": 3.89}, "sites": [["Sr", "1a", 0, 0, 0], ["Pt", "3g", 0.5, 0, 0.5], ["Ge", "2c", "1/3", "2/3", 0]], "relaxed_in": "r²SCAN", "starting_structure": "a calculated one from the Alexandria database"}, "values": {"sites": {"Sr": {"Vzz_1e21_V_per_m2": 1.25, "asymmetry": 0.0, "isotope": "87Sr", "quadrupole_coupling_size_MHz": 9.2, "highest_NQR_line_MHz": 1.53}, "Pt": {"Vzz_1e21_V_per_m2": -4.19, "asymmetry": 0.6, "Vzz_axis": "at right angles to c"}, "Ge": {"Vzz_1e21_V_per_m2": -8.09, "asymmetry": 0.0, "isotope": "73Ge", "quadrupole_coupling_size_MHz": 38.3, "highest_NQR_line_MHz": 6.39}}}, "ground_state": {"method": "r²SCAN", "program": "dft", "energy_above_hull_meV_per_atom": 72, "magnetic_order": "none"}, "notes_on_the_results": {"notes": ["At Pt, a coarser mesh of k-points changes the gradient by 6%.", "By Löwdin's projections in the DFT code, Pt's d orbitals hold 9.00 electrons, and dxy + dx²−y² − (dxz + dyz)/2 − dz² is −0.20, with z along the axis of Vzz. These counts move charge from anions to cations, so they compare only between sites with like neighbours, and to about 0.03 electron. A positive imbalance makes Vzz more positive, but uneven p orbitals, which aren't counted, often outweigh it.", "The gradient at Pt is what is left of large parts that cancel.", "At Sr and Ge, a coarser mesh of k-points may change the gradient by up to a quarter, or by 0.04 × 10²¹ V/m² where it is small.", "The remaining notes are on the crystal's structure and ground state.", "Another structure of this formula, one built by analogy with a form of SrNi₃Ge₂, in space group P6_3/mmc, lies 22 meV per atom below the crystal."]}, "run_times": {"this_property": ["r²SCAN single point with electric field gradients (6 atoms, 4,116 k-points): 2.2 min on 4 vCPUs (Intel Xeon).", "r²SCAN single point with electric field gradients on a coarser k-mesh as a check (6 atoms, 1,936 k-points): 34 s on 4 vCPUs (Intel Xeon).", "r²SCAN single point (6 atoms, 1,053 k-points): 16 s on 4 vCPUs (AMD EPYC).", "Together these used 12 vCPU-minutes."]}}